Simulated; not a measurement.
{"formula": "Yb4Os6O19", "space_group": "I23", "property": "relaxed structure and formation energy", "method": {"name": "r²SCAN", "program": "our DFT code", "known_error": "On oxides and halides in our tests, it missed measured formation enthalpies by 0.07 eV per atom and volumes by 1% on average. Its competing phases and elements may have used any of our builds. Put on one zero, their energies agreed within 0.13 meV per atom in nine of ten, but about one magnetic run in fifty ended in another state."}, "notes": ["The values with spin–orbit coupling rest on a further run, with no atom moved and the spins started along c. All the others leave it out. In our tests on six compounds, our DFT code and VASP differed by 0.01 eV per atom on average in the coupling's effect on the formation energy.", "The hull is built from a list of measured and predicted phases of these elements, in the same method. Most of those were relaxed by a learned potential and then loosely by DFT, which in a few left the potential's cell as it was.", "In our tests the cohesive energies of 22 transition metals missed by 0.4 eV per atom on average, and a compound carries its elements' errors in proportion.", "The states at the Fermi level are averaged over about 0.1 eV.", "A label such as O1 counts that element's sites, in the structure's order.", "The formation energy is relative to fcc Yb, hcp Os and O₂ molecules.", "Our list of phases has no other structure of this formula, so none was compared.", "r²SCAN binds trivalent Yb too weakly, by about 0.6 eV for each Yb atom beyond its usual error, and divalent YbCl₂ by 0.4, in our tests against measurement. It also puts Yb's filled 4f levels too high, which narrows the gap of a compound of divalent Yb or closes it.", "The magnetic orders were compared without spin–orbit coupling, which is strong on Os, and can change which is lowest.", "r²SCAN can give a metal moments that are too large, or that the real one lacks, and can choose the wrong order."], "caution": "Some of these results are doubtful; see the notes after them.", "structure": {"cell": {"a": 8.915}, "sites": [["Yb", "8c", 0.1458, 0.1458, 0.1458], ["Os", "12e", 0.3633, 0.5, 0], ["O", "2a", 0, 0, 0], ["O", "12d", 0.3189, 0, 0], ["O", "24f", 0.0154, 0.3404, 0.2823]], "relaxed_in": "r²SCAN", "before_relaxation": {"source": "a guess, made by putting other elements into another crystal's structure, and relaxing or resizing it with learned potentials", "space_group": "I23", "cell": {"a": 8.911}, "sites": [["Yb", "8c", 0.145, 0.145, 0.145], ["Os", "12e", 0.3611, 0.5, 0], ["O", "2a", 0, 0, 0], ["O", "12d", 0.318, 0, 0], ["O", "24f", 0.0253, 0.3394, 0.2829]]}}, "values": {"formation_energy_eV_per_atom": -1.899, "energy_above_hull_meV_per_atom": 27, "cohesive_energy_eV_per_atom": 5.72, "band_gap_eV": 0.0, "states_at_fermi_level_per_eV_per_atom": 0.83, "unenhanced_sommerfeld_coefficient_mJ_per_K2_per_mol_of_atoms": 1.96, "density_g_per_cm3": 10.02, "volume_Å3_per_atom": 12.22, "magnetic_order": "antiferromagnetic", "kind_of_order_is_decided_in_this_method": true, "net_moment_μB_per_formula_unit": 0.0, "formation_energy_with_spin_orbit_eV_per_atom": -1.915, "band_gap_with_spin_orbit_eV": 0.0, "states_at_fermi_level_with_spin_orbit_per_eV_per_atom": 0.81, "dimensions_of_bonding": 3, "is_polar": false, "nearest_neighbours_Å": {"Os–O": 1.93, "Yb–O": 2.25}, "neighbours": {"Yb": "7 O (1 at 2.25, 3 at 2.40 and 3 at 2.42 Å)", "Os": "6 O (2 at 1.93, 2 at 1.96 and 2 at 2.02 Å) and 1 Os at 2.44 Å [OsO₆ octahedron, angles 79 to 106°]", "O1": "4 Yb at 2.25 Å", "O2": "2 Os at 2.02 Å (74° apart) and 2 Yb at 2.40 Å", "O3": "2 Os at 1.93 and 1.96 Å (126° apart) and 1 Yb at 2.42 Å"}, "shortest_distances_of_other_pairs_Å": {"Yb–Os": 3.42, "Yb–Yb": 3.68}, "lowest_mixture_of_other_formulas": [{"formula": "Yb2Os2O7", "space_group": "Fd-3m", "share_of_atoms": 0.759, "formation_energy_eV_per_atom": -2.193, "structure_is_by_analogy": true}, {"formula": "Os2O5", "space_group": "C2/c", "share_of_atoms": 0.241, "formation_energy_eV_per_atom": -1.088, "structure_is_from": "OQMD"}], "energy_above_that_mixture_meV_per_atom": 27}, "notes_on_the_results": {"notes": ["DFT reaches this structure both by itself and after a learned potential has taken the relaxation's first steps. No distortion of lower symmetry was looked for, except any that an order of spins or orbitals brings, so the crystal may be unstable against one.", "Through its 7 O, Yb shares edges with 3 Yb and 3 Os, and corners with 6 Os. Through its 6 O, Os shares edges with 2 Yb and 1 Os, and corners with 4 Yb and 4 Os (Os–O–Os 126°).", "The relaxed crystal is itself among the listed phases, one built by analogy.", "Any gap is under 0.05 eV. Its Fermi level lies less than 0.1 eV below a gap of about 0.5 eV, with 6 holes between them for every 58 atoms.", "With an open 4f shell on Yb, the crystal may really have a gap: in our tests r²SCAN left none in NaYbS₂, to which HSE06 gave 2.2 eV."]}, "run_times": {"relaxation_and_ground_state": ["The learned potential PET-MAD, first guess at the structure, which DFT may not use (29 atoms): 16 s on 4 vCPUs (AMD EPYC).", "Our DFT code, r²SCAN single point, 18 runs (29 atoms): from 28 s (4×4×4 k-mesh, light settings) to 81 s (32 k-points, spin-polarised, light settings) on 4 vCPUs (Intel Xeon), summing to 15 min.", "Our DFT code, r²SCAN single point, 117 runs (spin-polarised): from 15 s (58 atoms, 32 k-points, light settings) to 3.4 min (29 atoms, 4×4×4 k-mesh, light settings) on 16 vCPUs, summing to 99 min.", "Our DFT code, r²SCAN relaxation, 13 runs (spin-polarised): from 21 s (29 atoms, 4×4×4 k-mesh, 5 steps) to 4.5 min (58 atoms, 54 k-points, 7 steps) on 16 vCPUs, summing to 27 min.", "Our DFT code, r²SCAN single point (29 atoms, 32 k-points, spin-polarised, light settings): 7.8 min on 16 vCPUs (AMD EPYC).", "Our DFT code, r²SCAN relaxation (29 atoms, 108 k-points, spin-polarised, 10 steps): 22 min on 16 vCPUs (Intel Xeon).", "Our DFT code, r²SCAN single point with band energies (58 atoms, 128 k-points, bands at 36 k-points, spin-polarised): 2.8 min on 16 vCPUs (Intel Xeon).", "Our DFT code, r²SCAN single point with density of states (58 atoms, 32 k-points, 256-point k-mesh for the density of states, spin-polarised): 4.1 min on 16 vCPUs (Intel Xeon).", "Our DFT code, r²SCAN+SOC single point with density of states (58 atoms, 32 k-points, 256-point k-mesh for the density of states): 19 min on 16 vCPUs (Intel Xeon).", "Together these used 50 vCPU-hours."]}}